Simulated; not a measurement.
{"film": "Ru", "face": "Ru(0001)", "precursor": "Ru(acac)3", "co_reactants": ["Al(CH3)3"], "abbreviations": {"Hacac": "acetylacetone (enol), C5H8O2", "acac": "acetylacetonate, C5H7O2"}, "about": "A calculated cycle of thermal atomic layer deposition (ALD), in growth on one face of the film itself, so it says nothing of nucleation on another material. Its values are calculated, and use a measurement only where they say so. The precursor and the process may never have been tried, and volatility wasn't calculated. * marks an adsorbed species, (g) a gas and (s) a solid. Formulas show which atoms are joined, and no multiple bonds.", "caveat": "In rev-vdW-DF2's tests of this slab with Cl, CO and an adatom, a finer k-mesh than the energies' moved an energy of adsorption by up to 0.01 eV (0.5%), a wider cell (where the site was the same) by 0.01 eV (0.6%), and more held layers by 0.07 eV (3.3%), where the percentages are of those energies' mean size.", "series": ["Thermal ALD on Ru(0001) with Al(CH3)3, in which the metal's precursor changes", "Thermal ALD on Ru(0001) from Ru(acac)3, in which the co-reactant changes", "Thermal ALD from Ru(acac)3 and Al(CH3)3, in which the film or its face changes"], "conditions": "Ru(acac)3 at 10 Pa for 2 s, then Al(CH3)3 at 100 Pa for 10 s, each followed by 5 s in vacuum. Single Al(CH3)3 units are in equilibrium with larger molecules, which are taken to land as such units with no barrier.", "method": {"slab": "The slab was cut from the crystal at rev-vdW-DF2's lattice (a = 2.711, c = 4.276 Å), and is 6.4 Å thick, with its lowest 50% of atoms held.", "dft": "Plane-wave PAW DFT in our DFT code. Each adsorbed fragment and each step was calculated alone on a slab about 11 to 14 Å wide. Learned potentials proposed poses and paths, and rev-vdW-DF2 gave the structures and the adsorbates' harmonic vibrations. r²SCAN+rVV10, optB88-vdW and RPBE are single points on those. optB88-vdW is close kin to rev-vdW-DF2, so their agreement shows little. RPBE has no dispersion, and can leave a molecule unbound on those structures, which acts as a false barrier to its landing, so its kinetics means little for bulky precursors.", "network": "The steps were listed by rule: the loss of each ligand, the scissions of small fragments, chosen transfers of H and of ligands, and the ways to volatile products. A step outside that list may be faster. A metal complex or silane that any of our cycles doses is taken only in the pose in which it lands, even where a step makes it on the face. Some have a form that is lower by 0.2 to about 2 eV, so such a step can be far too slow. A larger ligand breaks down only by the one or two routes that a rough search with the learned potential PET-MAD found easiest, and takes H in one order. That choice matters: for one Ru precursor, adding other cycles' carbon fragments cut the growth 7 to 600 times, and the precursor's own deposition thousands of times. The co-reactant by itself runs on all this cycle's steps, which depend on the precursor's ligands, so its own deposit, and whether growth counts as self-limited, can differ greatly between cycles on one face.", "rates": "Harmonic transition-state theory, on the adsorbates' own modes less a saddle's lowest, with those under 50 cm⁻¹ raised to that, and ideal gases with their full entropy. There's no tunnelling, and equivalent paths count once. Diffusion and a molecule's landing in its adsorbed state are assumed to have no barrier. An atom joins or leaves a solid, with no barrier, as a bare adatom. On a flat face a lone one usually lies well above the solid, so the last ligand may leave more easily at a real step or island. A metal atom can also do so with one of the face's O, as at a kink, and in a further run with one halogen. Either can give etching, which may or may not be real. Where DFT's layers of a compound film's own elements, or of Al or Zn, gather into islands, atoms also pass straight between those and the solids, which can speed etching as well as growth, though a step's values are a lone adatom's. Other atoms first have to leave theirs.", "simulation": "Our own mean-field rate equations, with 15 sites a nm² and nothing fitted to measurements, ran from the clean face for up to 100 cycles. Residues can go on building up for thousands, so even a growth that isn't marked as still changing may later fall, or stop. By-products never return, one with a metal, Si or B but no C or H leaves no faster than its vapour pressure in that functional allows (where it isn't also a reactant, and the calculated solids and 100 Pa of O2 can make it up; RPBE's is often many powers of ten above the others', and can give false etching), and the face keeps its structure. In a cycle, residues stay on top and block the face, and a solid that their chemical potentials favour is only noted. The precursor was also run by itself, on the steps that all its cycles on this face share, and once more with its metal's carbides, nitrides, oxides and phosphides free to grow and one atomic layer of the film within reach. Any carbon of its own can also become graphite, with no barrier, in a third such run, and in no other. In those three its own O, and its N except on a nitride, are crowded as its other fragments are. No other solid has a surface of its own, so the model can miss the growth of an oxide that ends a real window. The cycles ended sooner only where they repeated exactly, or were very slow to integrate. Any others are marked as still changing if their deposit varied by over 5% plus 0.005 atoms a nm² in the last 30, unless they swing. A swing's mean can depend on the time steps. Bare foreign adatoms that are under 1e-20 a site name no solid, unless the face also holds islands of them, or bare carbon chains.", "crowding": "A fragment's binding weakens as in DFT's layers of it, or of one with the same two or more atoms other than H, and steeply beyond the densest, which a small cell can make too sharp for a large ligand. Any other, and NH3, is raised by the layer's spreading pressure times its van der Waals footprint, and if it's volatile by at most its binding. Any attraction in DFT's layers is left out, unless single atoms gather into islands. A gas with a calculated vapour pressure counts as volatile above 1e-4 Pa, a sharp switch that can itself start or stop the growth. Only this cycle's own layers lend their curves, so another cycle on this face may crowd the same fragment differently. A molecule that may lie on top of the layer takes almost no room, so one that evaporates slowly can pile up past a layer. A metal complex's saddle is raised as its reactants are, and any other by the mean of its two sides. There are no hydrogen bonds between unlike species, so NH3 and H2O are hindered too much. In 5678 of our rev-vdW-DF2 calculations of a fragment or a saddle in a layer of another, made after this rule was chosen, the mean rise was 0.52 eV, and 0.80 eV by this rule, whose mean error was 0.50 eV (77% of the rises' mean size). 40% of those layers were of O, CO, Cl or F, and 75% on pure metals. A full layer can jam, since a step's products need their whole size in it, which can give a false lack of growth. Growth can be very sensitive to those sizes: making one residue 7% smaller cut one cycle's a hundredfold, and giving fragments that differ only in H their own sizes, in place of one, moved some onsets by over 200 K, in several functionals alike. The model also assumes that H crowds only H, that bare metal atoms crowd only each other, that a co-reactant's own O, N, halogen, Si, B, Al or Zn species crowd only each other (but for O beside a halide or oxide precursor), and that all the rest crowd each other. In DFT's layers those groups do crowd each other. The assumption stands in for a real layer's defects and for reactions on top of it, so the groups' amounts can add up to more than a real face holds. One further run has a single group. Where a layer was calculated in two cells, and its lone fragment binds more strongly in the wider one than in the narrower, that gain is left out, as is any smaller repulsion."}, "checks_against_measurements": ["This model missed our pass mark against published processes (70% of each outcome right, and temperatures within 50 K, better than guessing their median and 75% in order). So did an earlier version, whose cases guided its changes. It ran at its own doses, on flat faces, and is fitted to no case, but wasn't built blind to any. Growth counted, self-limited or not, at any temperature that the paper tried, unless one foreign solid stayed favoured. The figures are rev-vdW-DF2's. Its new cases are too few for a pass. Of 6 processes that grew the metal, it grew it in 3, but all of those are just old cases with one more dose. In 6 that grew an oxide or a nitride, it grew no metal, but nothing else either. For 7 precursors, its temperatures of decomposition were a mean 219 K from the published ones (42% of the absolute temperature; +162 K with its sign), or 120 K (23%; +40 K) if their carbon can become graphite, against 85 K for guessing their median. Many of the published ones are only upper bounds, and one is disputed. On the old cases, which are no test of the changes, it grew the metal in 19 of the 24 that did (RPBE in 4, and rev-vdW-DF2 in 2 if every adsorbate crowds every other), and wrongly in 3 of the 11 that didn't. It was off by 78 K (16%; +58 K) in 18 lowest reported temperatures of growth, against 47 K for guessing, and by 267 K (50%; +255 K) in 8 of decomposition, or 126 K (24%; +37 K) with graphite, against 86 K. Temperatures outside 50 to 650 °C count as those ends, and without graphite 9 of the 15 precursors didn't decompose below 650 °C. Most of the processes that grew the metal burn the ligands of Ru, Rh or Ir, and none confirms the model's growth from a chloride, or of a silicide or an aluminide.", "Against the tabulated enthalpies of 26 whole reactions of 12 precursors (halides, carbonyls and RuO₄), for each molecule of precursor, the mean absolute error was 1.57 eV (47% of the mean size) in rev-vdW-DF2, 1.59 (47%) in r²SCAN+rVV10, 1.94 (57%) in optB88-vdW and 1.76 (52%) in RPBE. Every one was too far uphill in every method, so the methods' spread doesn't show this error. VASP repeated three of them in all but RPBE, and was a further 0.05 to 0.36 eV uphill (2% to 13% of the error). In rev-vdW-DF2, 93 differences between them of over 0.3 eV (5.1 on average) were 15% off, and 95% had the right sign. So rev-vdW-DF2 missed our pass mark (0.5 eV and 15%). For 3 that burn two precursors' ligands, the mean absolute error was 5.53 eV (8.9% of the mean size) in rev-vdW-DF2, 4.46 (7.1%) in r²SCAN+rVV10, 5.67 (9.1%) in optB88-vdW and 4.88 (7.8%) in RPBE. So rev-vdW-DF2 missed our pass mark (the same).", "Against 15 barriers of small molecules on Ru, Rh, Ir and NiAl, derived from measurements (three are those of functionals that match molecular beams, one of them RPBE), the mean absolute error was 0.41 eV (46% of the mean size) in rev-vdW-DF2, 0.50 (55%) in r²SCAN+rVV10, 0.35 (39%) in optB88-vdW and 0.16 (18%) in RPBE. On average rev-vdW-DF2 put the 7 from the gas 0.56 eV (77%) too low, the 5 splittings on the surface 0.29 eV (31%) too low and the 3 recombinations 0.28 eV (22%) too high. In rev-vdW-DF2, 29 differences between them of over 0.2 eV (0.87 on average) were 58% off, and 86% had the right sign. So rev-vdW-DF2 missed our pass mark (0.2 eV and 25%, with differences under 50% off and 85% right in sign). RPBE met it. Trends between faces are barely tested. No measured case had a halogen, a precursor or a large ligand, or was on Mo or a silicide.", "Against 9 binding energies of H, O and small molecules on Ru, Rh and Ir, derived from measurements, the mean absolute error was 0.33 eV (29% of the mean size) in rev-vdW-DF2, 0.49 (43%) in r²SCAN+rVV10, 0.33 (29%) in optB88-vdW and 0.29 (25%) in RPBE. In rev-vdW-DF2, all of them were too strong. RPBE's error is mostly that of NH₃ and two alkanes, which it binds too weakly or not at all. In rev-vdW-DF2, 7 differences between them of over 0.2 eV (0.61 on average) were 25% off, and 100% had the right sign. So rev-vdW-DF2 missed our pass mark (0.2 eV and 25%, with differences under 50% off and 85% right in sign). Trends between faces are barely tested. No measured case had a halogen, a precursor or a large ligand, or was on Mo or a compound."], "this_network": {"fragments": 61, "steps": {"with a saddle": 83, "with no saddle on their lowest proposed path": 5, "with an estimated top": 2}, "layers": 13}, "how_steps_are_given": "Each functional's list is the reaction energy and the barrier (electronic, in eV), and log10 of the rate constant per second at 200, 300 and 400 °C. All are for the bare face, and count from reactants that lie apart, so crowding changes them. A rate is the constant times each reactant's coverage, and a landing's is for one site at its dose's pressure. The bonds and the prefactor are rev-vdW-DF2's, and the prefactor goes with the electronic barrier at 300 °C. The lists of fastest steps rank only scissions, chosen transfers and desorption, and not additions or most other reverse steps, which may be faster.", "cycle": {"simulation": "rev-vdW-DF2's at 400 °C", "outcome": "the cycles deposit an excess of the co-reactant's metal, with solid C favoured; the co-reactant by itself, from the clean face, goes on depositing its own metal", "route": "A closed route for one unit of film, which doesn't run at any useful rate. It's pieced together from the commonest steps in any of that simulation's cycles, with a preference for taking up a co-reactant and for ordinary by-products.", "net": {"reaction": "Ru(acac)3(g) + 3/2 Al(CH3)3(g) → Ru(s) + 3/2 Al(acac)(CH3)2(g) + 15/4 C2H4(g) + 3/2 CO2(g)", "electronic energy, and free energy at 200, 300 and 400 °C with each gas at 1 bar, in eV": {"rev-vdW-DF2": [-1.26, -4.45, -5.06, -5.66], "r²SCAN+rVV10": [-0.83, -4.02, -4.63, -5.23], "optB88-vdW": [-1.2, -4.38, -4.99, -5.6], "RPBE": [-2.32, -5.5, -6.11, -6.72]}, "agreement": "The functionals agree on the sign at 300 °C, where they differ by up to 1.48 eV, or 28% of its mean size.", "by_other_methods": {"about": "Enthalpy at 298 K, partly from measurement. The gases and the solid's free atoms are in each method, in Gaussians, with rev-vdW-DF2's vibrations. The atoms condense by their elements' measured enthalpies of sublimation (CRC Handbook, 2000), and a compound forms from its elements in rev-vdW-DF2. It has no spin–orbit coupling, whose lowering of a heavy atom would put deposition further downhill. No rate or simulation uses it. Against the tabulated enthalpies of 12 reductions of gaseous halides and oxides by H₂, the mean absolute error was 0.46 eV (20% of the mean size) in ωB97M-V, 0.55 (23%) in ωB97M(2) and 0.35 (15%) in CCSD(T). So ωB97M-V missed our pass mark (0.5 eV and 15%). On the 26 reactions by which the slabs' methods were checked, the mean absolute error was 0.72 eV (21% of the mean size) in ωB97M-V, 0.85 (25%) in ωB97M(2) and 0.32 (9.4%) in CCSD(T). On the 3 that burn ligands, the mean absolute error was 1.68 eV (2.7% of the mean size) in ωB97M-V, 1.68 (2.7%) in ωB97M(2) and 0.32 (2.1%) in CCSD(T) (on the 1 that gave a value). No scored case had Rh or Ir.", "enthalpy_at_25_°C_eV": {"ωB97M-V": -2.05, "ωB97M(2)": -1.68}}}, "doses": [{"dose": "Ru(acac)3", "sum": "Ru(acac)3(g) + 3/2 Al(CH3)* + 15/4 C2* → Ru(s) + 3/2 Al(acac)(CH3)2(g) + 3/2 CO2(g) + 6 CHC*", "steps": [{"step": "Ru(acac)3(g) → Ru(acac)3*", "rev-vdW-DF2": [-3.3, 0.0, 3.6, 3.6, 3.5], "r²SCAN+rVV10": [-3.88, 0.0, 3.6, 3.6, 3.5], "optB88-vdW": [-3.23, 0.0, 3.6, 3.6, 3.5], "RPBE": [1.01, 1.01, -16.8, -15.0, -13.7]}, {"step": "Ru(acac)3* → Ru(acac)2* + acac*", "note": "Its top is the highest of several saddles.", "rev-vdW-DF2": [-1.77, 0.41, 8.1, 8.9, 9.5], "r²SCAN+rVV10": [-1.97, 0.45, 7.7, 8.6, 9.2], "optB88-vdW": [-1.48, 0.37, 8.5, 9.3, 9.8], "RPBE": [-0.64, 0.32, 9.1, 9.8, 10.2], "bonds_at_the_saddle": "Ru–O 2.08 Å", "log10_prefactor": 12.5}, {"step": "Ru(acac)2* → Ru(CH3C(O)CHC(CH2)O)(acac)* + H*", "rev-vdW-DF2": [-0.67, 0.23, 11.9, 12.1, 12.3], "r²SCAN+rVV10": [-0.81, 0.16, 12.7, 12.8, 12.9], "optB88-vdW": [-0.61, 0.32, 11.0, 11.3, 11.6], "RPBE": [-0.55, 0.34, 10.7, 11.1, 11.4], "bonds_at_the_saddle": "C–H 1.40 Å", "log10_prefactor": 14.1}, {"step": "Ru(CH3C(O)CHC(CH2)O)(acac)* → Ru(acac)* + CH3C(O)CHC(CH2)O*", "note": "Its top is the highest of several saddles.", "rev-vdW-DF2": [0.34, 1.27, 0.2, 2.5, 4.1], "r²SCAN+rVV10": [0.42, 1.4, -1.2, 1.3, 3.1], "optB88-vdW": [0.26, 1.33, -0.4, 2.0, 3.7], "RPBE": [-0.86, 1.04, 2.6, 4.5, 5.8], "bonds_at_the_saddle": "Ru–O 2.94 Å", "log10_prefactor": 13.6}, {"step": "Ru(acac)* → Ru* + acac*", "times": "1/2", "rev-vdW-DF2": [-0.22, 0.58, 6.5, 7.4, 8.1], "r²SCAN+rVV10": [-0.29, 0.49, 7.5, 8.2, 8.8], "optB88-vdW": [-0.07, 0.67, 5.5, 6.6, 7.4], "RPBE": [0.7, 1.43, -2.6, -0.1, 1.7], "bonds_at_the_saddle": "Ru–O 2.18 Å", "log10_prefactor": 12.5}, {"step": "Ru(acac)* → Ru(CH3C(O)CHC(CH2)O)* + H*", "times": "1/2", "rev-vdW-DF2": [-0.72, 0.23, 10.7, 10.9, 11.0], "r²SCAN+rVV10": [-0.91, 0.08, 12.4, 12.2, 12.1], "optB88-vdW": [-0.56, 0.43, 8.6, 9.2, 9.5], "RPBE": [0.11, 1.06, 1.9, 3.6, 4.8], "bonds_at_the_saddle": "C–H 1.39 Å", "log10_prefactor": 12.9}, {"step": "Ru(CH3C(O)CHC(CH2)O)* → Ru* + CH3C(O)CHC(CH2)O*", "times": "1/2", "rev-vdW-DF2": [-0.05, 0.51, 7.1, 8.0, 8.7], "r²SCAN+rVV10": [-0.1, 0.51, 7.1, 8.0, 8.7], "optB88-vdW": [0.04, 0.51, 7.1, 8.0, 8.7], "RPBE": [0.18, 0.55, 6.7, 7.7, 8.4], "bonds_at_the_saddle": "Ru–O 2.33 Å", "log10_prefactor": 12.5}, {"step": "CH3C(O)CHC(CH2)O* → CH2C(O)CHC(CH2)O* + H*", "times": "3/2", "rev-vdW-DF2": [-0.6, 0.17, 11.9, 12.1, 12.2], "r²SCAN+rVV10": [-0.65, 0.18, 11.8, 12.0, 12.1], "optB88-vdW": [-0.53, 0.25, 11.0, 11.3, 11.5], "RPBE": [-0.47, 0.27, 10.9, 11.2, 11.4], "bonds_at_the_saddle": "C–H 1.44 Å", "log10_prefactor": 13.5}, {"step": "CH2C(O)CHC(CH2)O* → CH2C(O)CHC(CH)O* + H*", "times": "3/2", "rev-vdW-DF2": [0.43, 0.96, 4.6, 6.2, 7.2], "r²SCAN+rVV10": [0.42, 0.98, 4.4, 6.0, 7.1], "optB88-vdW": [0.56, 1.09, 3.3, 5.0, 6.3], "RPBE": [0.59, 1.13, 2.9, 4.7, 6.0], "bonds_at_the_saddle": "C–H 1.65 Å", "log10_prefactor": 14.6}, {"step": "CH2C(O)CHC(CH)O* → CH2C(O)CHC(C)O* + H*", "times": "3/2", "rev-vdW-DF2": [-0.2, 0.45, 9.4, 10.1, 10.6], "r²SCAN+rVV10": [-0.29, 0.41, 9.9, 10.5, 10.9], "optB88-vdW": [-0.16, 0.5, 8.9, 9.7, 10.2], "RPBE": [-0.2, 0.45, 9.4, 10.1, 10.5], "bonds_at_the_saddle": "C–H 1.62 Å", "log10_prefactor": 14.0}, {"step": "CH2C(O)CHC(C)O* → CH2C(CH)O* + CCO*", "times": "3/2", "rev-vdW-DF2": [0.13, 0.92, 5.1, 6.7, 7.9], "r²SCAN+rVV10": [0.21, 1.06, 3.6, 5.5, 6.9], "optB88-vdW": [0.12, 0.91, 5.2, 6.8, 8.0], "RPBE": [-0.25, 0.66, 7.9, 9.1, 9.9], "bonds_at_the_saddle": "C–C 1.93 Å", "log10_prefactor": 14.9}, {"step": "CH2C(CH)O* → CH2C(C)O* + H*", "times": "3/2", "rev-vdW-DF2": [-0.27, 0.37, 10.2, 10.7, 11.1], "r²SCAN+rVV10": [-0.33, 0.36, 10.3, 10.8, 11.2], "optB88-vdW": [-0.23, 0.41, 9.7, 10.3, 10.8], "RPBE": [-0.22, 0.41, 9.7, 10.3, 10.8], "bonds_at_the_saddle": "C–H 1.61 Å", "log10_prefactor": 14.0}, {"step": "CH2C(C)O* → CCO* + CH2*", "times": "3/2", "rev-vdW-DF2": [-0.27, 0.54, 8.8, 9.7, 10.3], "r²SCAN+rVV10": [-0.24, 0.63, 7.9, 9.0, 9.7], "optB88-vdW": [-0.24, 0.61, 8.1, 9.1, 9.8], "RPBE": [-0.49, 0.41, 10.3, 10.9, 11.3], "bonds_at_the_saddle": "C–C 1.91 Å", "log10_prefactor": 14.5}, {"step": "CCO* → CO* + C*", "times": "3", "rev-vdW-DF2": [-0.63, 0.38, 9.0, 9.6, 10.0], "r²SCAN+rVV10": [-0.81, 0.31, 9.7, 10.2, 10.6], "optB88-vdW": [-0.62, 0.43, 8.4, 9.2, 9.7], "RPBE": [-0.59, 0.44, 8.4, 9.1, 9.6], "bonds_at_the_saddle": "C–C 1.76 Å", "log10_prefactor": 13.0}, {"step": "C2* + H* → CHC*", "times": "15/4", "rev-vdW-DF2": [-0.48, 0.82, 4.7, 6.3, 7.4], "r²SCAN+rVV10": [-0.42, 0.89, 4.1, 5.7, 6.9], "optB88-vdW": [-0.52, 0.83, 4.7, 6.3, 7.3], "RPBE": [-0.55, 0.82, 4.8, 6.3, 7.4], "bonds_at_the_saddle": "C–H 1.60 Å", "log10_prefactor": 13.5}, {"step": "CO* → C* + O*", "times": "3/2", "rev-vdW-DF2": [-0.25, 2.03, -8.7, -5.1, -2.5], "r²SCAN+rVV10": [-0.44, 2.07, -9.1, -5.4, -2.8], "optB88-vdW": [-0.18, 2.13, -9.8, -5.9, -3.2], "RPBE": [0.21, 2.42, -12.9, -8.5, -5.4], "bonds_at_the_saddle": "C–O 1.77 Å", "log10_prefactor": 12.8}, {"step": "CO* + O* → CO2*", "times": "3/2", "rev-vdW-DF2": [1.39, 1.67, -4.9, -1.8, 0.4], "r²SCAN+rVV10": [1.45, 1.85, -6.7, -3.3, -0.9], "optB88-vdW": [1.46, 1.68, -5.0, -1.9, 0.3], "RPBE": [1.5, 1.68, -4.9, -1.8, 0.3], "bonds_at_the_saddle": "O–C 1.69 Å", "log10_prefactor": 12.9}, {"step": "CO2* → CO2(g)", "times": "3/2", "rev-vdW-DF2": [0.5, 0.5, 10.9, 11.8, 12.4], "r²SCAN+rVV10": [0.74, 0.74, 8.3, 9.7, 10.6], "optB88-vdW": [0.45, 0.45, 11.4, 12.2, 12.8], "RPBE": [-0.37, 0.0, 13.0, 13.1, 13.1], "log10_prefactor": 16.2}, {"step": "CH2* + H* → CH3*", "times": "3/2", "rev-vdW-DF2": [0.19, 0.63, 6.2, 7.4, 8.3], "r²SCAN+rVV10": [0.24, 0.67, 5.7, 7.0, 7.9], "optB88-vdW": [0.13, 0.62, 6.3, 7.5, 8.4], "RPBE": [0.12, 0.6, 6.5, 7.7, 8.5], "bonds_at_the_saddle": "C–H 1.59 Å", "log10_prefactor": 12.9}, {"step": "Al(CH3)* + CH3* → Al(CH3)2*", "times": "3/2", "note": "Its lowest proposed path had no saddle. Any further barrier is the height of a pose on that path over the lowest one.", "rev-vdW-DF2": [0.6, 0.6, 6.7, 8.0, 8.9], "r²SCAN+rVV10": [0.62, 0.62, 6.5, 7.8, 8.8], "optB88-vdW": [0.5, 0.5, 7.8, 8.9, 9.7], "RPBE": [0.48, 0.48, 8.0, 9.0, 9.8], "log10_prefactor": 13.3}, {"step": "Al(CH3)2* + acac* → Al(acac)(CH3)2*", "times": "3/2", "note": "Its top isn't a converged saddle, but is held where a learned potential's was. In DFT further bonds parted beyond its top.", "rev-vdW-DF2": [-0.67, 0.38, 8.9, 9.6, 10.1], "r²SCAN+rVV10": [-0.75, 0.45, 8.2, 9.0, 9.6], "optB88-vdW": [-0.81, 0.33, 9.5, 10.1, 10.5], "RPBE": [-0.5, 0.44, 8.4, 9.1, 9.7], "log10_prefactor": 13.0}, {"step": "Al(acac)(CH3)2* → Al(acac)(CH3)2(g)", "times": "3/2", "rev-vdW-DF2": [2.26, 2.26, -3.2, 1.0, 4.0], "r²SCAN+rVV10": [2.79, 2.79, -8.8, -3.6, 0.0], "optB88-vdW": [2.18, 2.18, -2.4, 1.7, 4.6], "RPBE": [-0.41, 0.0, 13.0, 13.1, 13.1], "log10_prefactor": 20.9}, {"step": "C* + H* → CH*", "times": "9/4", "rev-vdW-DF2": [-0.05, 0.79, 4.9, 6.4, 7.5], "r²SCAN+rVV10": [0.04, 0.86, 4.2, 5.8, 7.0], "optB88-vdW": [-0.11, 0.79, 5.0, 6.4, 7.5], "RPBE": [-0.12, 0.78, 5.1, 6.6, 7.6], "bonds_at_the_saddle": "C–H 1.62 Å", "log10_prefactor": 13.4}, {"step": "CH* + C* → CHC*", "times": "9/4", "rev-vdW-DF2": [0.3, 1.35, -1.4, 1.1, 2.9], "r²SCAN+rVV10": [0.41, 1.48, -2.8, 0.0, 1.9], "optB88-vdW": [0.32, 1.36, -1.5, 1.1, 2.8], "RPBE": [0.26, 1.31, -0.9, 1.5, 3.2], "bonds_at_the_saddle": "C–C 2.12 Å", "log10_prefactor": 13.0}, {"step": "Ru* → Ru(s)", "reaction_energy_eV": {"rev-vdW-DF2": -1.34, "r²SCAN+rVV10": -1.37, "optB88-vdW": -1.26, "RPBE": -1.24}}]}, {"dose": "Al(CH3)3", "sum": "3/2 Al(CH3)3(g) + 6 CHC* → 3/2 Al(CH3)* + 15/4 C2H4(g) + 15/4 C2*", "steps": [{"step": "Al(CH3)3(g) → Al(CH3)3*", "times": "3/2", "rev-vdW-DF2": [-1.86, 0.0, 5.0, 4.9, 4.9], "r²SCAN+rVV10": [-2.34, 0.0, 5.0, 4.9, 4.9], "optB88-vdW": [-1.74, 0.0, 5.0, 4.9, 4.9], "RPBE": [-0.36, 0.0, 3.2, 2.6, 2.3]}, {"step": "Al(CH3)3* → Al(CH3)2* + CH3*", "times": "3/2", "note": "Its lowest proposed path had no saddle. Any further barrier is the height of a pose on that path over the lowest one. In DFT further bonds parted beyond its top.", "rev-vdW-DF2": [-0.64, 0.0, 13.0, 13.1, 13.1], "r²SCAN+rVV10": [-0.53, 0.0, 13.0, 13.1, 13.1], "optB88-vdW": [-0.56, 0.0, 13.0, 13.1, 13.1], "RPBE": [-0.73, 0.0, 13.0, 13.1, 13.1], "log10_prefactor": 13.1}, {"step": "Al(CH3)2* → Al(CH3)* + CH3*", "times": "3/2", "note": "Its lowest proposed path had no saddle. Any further barrier is the height of a pose on that path over the lowest one.", "rev-vdW-DF2": [-0.6, 0.0, 13.0, 13.1, 13.1], "r²SCAN+rVV10": [-0.62, 0.0, 13.0, 13.1, 13.1], "optB88-vdW": [-0.5, 0.0, 13.0, 13.1, 13.1], "RPBE": [-0.48, 0.0, 13.0, 13.1, 13.1], "log10_prefactor": 13.1}, {"step": "CH3* → CH2* + H*", "times": "3", "rev-vdW-DF2": [-0.19, 0.44, 9.4, 10.0, 10.5], "r²SCAN+rVV10": [-0.24, 0.43, 9.4, 10.0, 10.5], "optB88-vdW": [-0.13, 0.49, 8.8, 9.6, 10.1], "RPBE": [-0.12, 0.48, 8.9, 9.6, 10.1], "bonds_at_the_saddle": "C–H 1.59 Å", "log10_prefactor": 13.8}, {"step": "CH2* → CH* + H*", "times": "3", "rev-vdW-DF2": [-0.59, 0.07, 12.9, 12.9, 13.0], "r²SCAN+rVV10": [-0.65, 0.06, 13.0, 13.0, 13.0], "optB88-vdW": [-0.57, 0.08, 12.7, 12.8, 12.8], "RPBE": [-0.55, 0.07, 12.8, 12.9, 12.9], "bonds_at_the_saddle": "C–H 1.50 Å", "log10_prefactor": 13.5}, {"step": "2 CH* → C2H2*", "times": "3/2", "rev-vdW-DF2": [0.42, 1.22, -0.2, 2.1, 3.7], "r²SCAN+rVV10": [0.53, 1.34, -1.6, 1.0, 2.7], "optB88-vdW": [0.45, 1.23, -0.4, 2.0, 3.6], "RPBE": [0.38, 1.17, 0.3, 2.5, 4.1], "bonds_at_the_saddle": "C–C 2.09 Å", "log10_prefactor": 12.8}, {"step": "C2H2* → CHC* + H*", "times": "3/2", "rev-vdW-DF2": [-0.07, 0.68, 7.3, 8.3, 9.1], "r²SCAN+rVV10": [-0.15, 0.65, 7.6, 8.6, 9.4], "optB88-vdW": [-0.02, 0.73, 6.7, 7.9, 8.8], "RPBE": [-0.01, 0.74, 6.6, 7.8, 8.7], "bonds_at_the_saddle": "C–H 1.59 Å", "log10_prefactor": 14.3}, {"step": "CHC* → C2* + H*", "times": "15/4", "rev-vdW-DF2": [0.48, 1.31, 0.7, 2.9, 4.5], "r²SCAN+rVV10": [0.42, 1.31, 0.7, 2.9, 4.5], "optB88-vdW": [0.52, 1.35, 0.3, 2.6, 4.2], "RPBE": [0.55, 1.37, 0.0, 2.4, 4.0], "bonds_at_the_saddle": "C–H 1.60 Å", "log10_prefactor": 14.4}, {"step": "CHC* + H* → CH2C*", "times": "15/4", "rev-vdW-DF2": [0.1, 0.9, 3.8, 5.4, 6.6], "r²SCAN+rVV10": [0.18, 0.94, 3.3, 5.1, 6.3], "optB88-vdW": [-0.03, 0.91, 3.7, 5.4, 6.6], "RPBE": [-0.05, 0.89, 3.9, 5.6, 6.8], "bonds_at_the_saddle": "C–H 1.48 Å", "log10_prefactor": 13.4}, {"step": "CH2C* + H* → CH2CH*", "times": "15/4", "rev-vdW-DF2": [0.52, 0.62, 6.5, 7.7, 8.5], "r²SCAN+rVV10": [0.57, 0.66, 6.1, 7.3, 8.2], "optB88-vdW": [0.5, 0.62, 6.5, 7.7, 8.5], "RPBE": [0.49, 0.6, 6.7, 7.8, 8.6], "bonds_at_the_saddle": "C–H 1.52 Å", "log10_prefactor": 13.1}, {"step": "CH2CH* + H* → C2H4*", "times": "15/4", "rev-vdW-DF2": [0.31, 0.59, 6.7, 7.9, 8.7], "r²SCAN+rVV10": [0.35, 0.62, 6.4, 7.6, 8.4], "optB88-vdW": [0.27, 0.59, 6.7, 7.9, 8.7], "RPBE": [0.28, 0.58, 6.8, 8.0, 8.7], "bonds_at_the_saddle": "C–H 1.57 Å", "log10_prefactor": 13.1}, {"step": "C2H4* → C2H4(g)", "times": "15/4", "rev-vdW-DF2": [1.45, 1.45, 1.4, 4.1, 6.0], "r²SCAN+rVV10": [1.72, 1.72, -1.5, 1.7, 3.9], "optB88-vdW": [1.28, 1.28, 3.3, 5.6, 7.3], "RPBE": [0.53, 0.53, 11.2, 12.2, 12.9], "log10_prefactor": 16.9}]}]}, "competing_reactions": {"fastest_steps_of_each_reactant_and_ligand": {"Ru(acac)3*": [{"step": "Ru(acac)3* → Ru(CH3C(O)CHC(CH2)O)(acac)2* + H*", "rev-vdW-DF2": [-1.77, 0.24, 11.6, 11.9, 12.0], "r²SCAN+rVV10": [-2.25, 0.13, 12.8, 12.8, 12.8], "optB88-vdW": [-1.5, 0.34, 10.5, 10.9, 11.3], "RPBE": [-0.39, 0.28, 11.2, 11.5, 11.7], "bonds_at_the_saddle": "C–H 1.42 Å", "log10_prefactor": 14.0}, {"step": "Ru(acac)3* → Ru(acac)2* + acac*", "values": "as above"}, {"step": "Ru(acac)3* + H* → Ru(acac)2* + Hacac*", "note": "Its top isn't a converged saddle, but is held where a learned potential's was.", "rev-vdW-DF2": [-1.18, 1.11, 1.6, 3.7, 5.1], "r²SCAN+rVV10": [-1.3, 1.11, 1.7, 3.7, 5.2], "optB88-vdW": [-0.93, 1.08, 1.9, 3.9, 5.3], "RPBE": [-0.16, 0.96, 3.2, 5.0, 6.3], "log10_prefactor": 13.4}, {"step": "Ru(acac)3* → Ru(acac)3(g)", "rev-vdW-DF2": [3.3, 3.3, -12.5, -6.3, -1.9], "r²SCAN+rVV10": [3.88, 3.88, -18.7, -11.4, -6.3], "optB88-vdW": [3.23, 3.23, -11.8, -5.7, -1.4], "RPBE": [-1.01, 0.0, 13.0, 13.1, 13.1], "log10_prefactor": 22.7}], "Al(CH3)3*": [{"step": "Al(CH3)3* → Al(CH3)2* + CH3*", "values": "as above"}, {"step": "Al(CH3)3* → Al(CH3)3(g)", "rev-vdW-DF2": [1.86, 1.86, -1.2, 2.2, 4.5], "r²SCAN+rVV10": [2.34, 2.34, -6.3, -2.0, 1.0], "optB88-vdW": [1.74, 1.74, 0.1, 3.3, 5.5], "RPBE": [0.36, 0.36, 13.0, 13.1, 13.1], "log10_prefactor": 18.5}], "acac*": [{"step": "acac* → CH3C(O)CHC(CH2)O* + H*", "rev-vdW-DF2": [-0.54, 0.24, 12.0, 12.2, 12.4], "r²SCAN+rVV10": [-0.72, 0.12, 13.0, 13.1, 13.1], "optB88-vdW": [-0.45, 0.34, 11.0, 11.4, 11.7], "RPBE": [-0.41, 0.34, 11.0, 11.4, 11.7], "bonds_at_the_saddle": "C–H 1.43 Å", "log10_prefactor": 14.4}], "CH3*": [{"step": "CH3* → CH2* + H*", "values": "as above"}, {"step": "CH3* → CH3(g)", "rev-vdW-DF2": [2.48, 2.48, -9.2, -4.7, -1.6], "r²SCAN+rVV10": [2.46, 2.46, -9.0, -4.5, -1.4], "optB88-vdW": [2.33, 2.33, -7.6, -3.4, -0.5], "RPBE": [1.78, 1.78, -1.7, 1.5, 3.7], "log10_prefactor": 17.1}]}, "the_precursor_alone": {"about": "One dose and purge of the precursor on the clean face at 400 °C, in rev-vdW-DF2's simulation.", "gases_given_off_less_taken_up_per_nm2": {"H2(g)": 8.9, "CO(g)": 5.1, "Ru(acac)3(g)": -0.85}, "left_on_each_nm2": {"C2*": 2.9, "C*": 1.8}, "one_of_its_routes": "Ru(acac)3(g) → Ru(s) + 6 CO(g) + 21/2 H2(g) + 3 C2* + 3 C*", "steps": [{"step": "Ru(acac)3(g) → Ru(acac)3*", "values": "as above"}, {"step": "Ru(acac)3* → Ru(CH3C(O)CHC(CH2)O)(acac)2* + H*", "values": "as above"}, {"step": "Ru(CH3C(O)CHC(CH2)O)(acac)2* → Ru(acac)2* + CH3C(O)CHC(CH2)O*", "rev-vdW-DF2": [-0.54, 0.59, 7.0, 8.1, 8.9], "r²SCAN+rVV10": [-0.44, 0.82, 4.5, 6.1, 7.2], "optB88-vdW": [-0.43, 0.57, 7.3, 8.3, 9.1], "RPBE": [-0.67, 0.37, 9.4, 10.1, 10.6], "bonds_at_the_saddle": "Ru–O 2.77 Å", "log10_prefactor": 13.3}, {"step": "Ru(acac)2* → Ru(CH3C(O)CHC(CH2)O)(acac)* + H*", "values": "as above"}, {"step": "Ru(CH3C(O)CHC(CH2)O)(acac)* → Ru(acac)* + CH3C(O)CHC(CH2)O*", "values": "as above"}, {"step": "Ru(acac)* → Ru(CH3C(O)CHC(CH2)O)* + H*", "values": "as above"}, {"step": "Ru(CH3C(O)CHC(CH2)O)* → Ru* + CH3C(O)CHC(CH2)O*", "values": "as above"}, {"step": "CH3C(O)CHC(CH2)O* → CH2C(O)CHC(CH2)O* + H*", "times": "3", "values": "as above"}, {"step": "CH2C(O)CHC(CH2)O* → CH2C(O)CHC(CH)O* + H*", "times": "3", "values": "as above"}, {"step": "CH2C(O)CHC(CH)O* → CH2C(O)CHC(C)O* + H*", "times": "3", "values": "as above"}, {"step": "CH2C(O)CHC(C)O* → CH2C(CH)O* + CCO*", "times": "3", "values": "as above"}, {"step": "CH2C(CH)O* → CH2C(C)O* + H*", "times": "3", "values": "as above"}, {"step": "CH2C(C)O* → CCO* + CH2*", "times": "3", "values": "as above"}, {"step": "CCO* → CO* + C*", "times": "6", "values": "as above"}, {"step": "CO* → CO(g)", "times": "6", "rev-vdW-DF2": [2.03, 2.03, -5.3, -1.7, 0.8], "r²SCAN+rVV10": [2.22, 2.22, -7.3, -3.4, -0.6], "optB88-vdW": [1.99, 1.99, -4.8, -1.3, 1.1], "RPBE": [1.65, 1.65, -1.2, 1.7, 3.7], "log10_prefactor": 16.2}, {"step": "CH2* → CH* + H*", "times": "3", "values": "as above"}, {"step": "CH* + C* → CHC*", "times": "3", "values": "as above"}, {"step": "CHC* → C2* + H*", "times": "3", "values": "as above"}, {"step": "2 H* → H2*, with no saddle by assumption", "times": "21/2", "note": "Many starts of H2* fell apart as they relaxed on the learned potential PET-MAD, so the simulation lets it split and rejoin with no saddle, beside any path that has one. DFT didn't test that.", "reaction_energy_eV": {"rev-vdW-DF2": 0.71, "r²SCAN+rVV10": 0.77, "optB88-vdW": 0.67, "RPBE": 0.66}}, {"step": "H2* → H2(g)", "times": "21/2", "rev-vdW-DF2": [0.52, 0.52, 9.1, 9.9, 10.5], "r²SCAN+rVV10": [0.69, 0.69, 7.3, 8.5, 9.3], "optB88-vdW": [0.44, 0.44, 9.9, 10.6, 11.1], "RPBE": [0.28, 0.28, 11.6, 12.0, 12.3], "log10_prefactor": 14.5}, {"step": "Ru* → Ru(s)", "values": "as above"}]}, "by_thermodynamics": {"about": "Each reactant's most favourable overall reaction by itself or with the film, whatever its rate, among the calculated solids and this network's gases, by rev-vdW-DF2's free energy at 300 °C.", "Ru(acac)3": {"reaction": "Ru(acac)3(g) → Ru(s) + 27/4 C(s) + 3 CO2(g) + 21/4 CH4(g)", "electronic energy, and free energy at 200, 300 and 400 °C with each gas at 1 bar, in eV": {"rev-vdW-DF2": [-4.47, -9.47, -10.4, -11.32], "r²SCAN+rVV10": [-4.12, -9.11, -10.05, -10.97], "optB88-vdW": [-4.3, -9.3, -10.24, -11.15], "RPBE": [-5.27, -10.27, -11.2, -12.12]}, "agreement": "The functionals agree on the sign at 300 °C, where they differ by up to 1.15 eV, or 11% of its mean size."}, "Al(CH3)3": {"reaction": "Ru(s) + Al(CH3)3(g) → RuAl(s) + 3/4 C(s) + 9/4 CH4(g)", "electronic energy, and free energy at 200, 300 and 400 °C with each gas at 1 bar, in eV": {"rev-vdW-DF2": [-2.53, -2.86, -2.93, -2.99], "r²SCAN+rVV10": [-2.71, -3.04, -3.11, -3.17], "optB88-vdW": [-2.4, -2.73, -2.8, -2.86], "RPBE": [-2.41, -2.74, -2.81, -2.88]}, "agreement": "The functionals agree on the sign at 300 °C, where they differ by up to 0.31 eV, or 11% of its mean size."}}, "decomposition_in_the_gas": {"method": "Single points in Gaussian bases in our DFT code, on PBE0-D3(BJ) structures, for the single steps that a search with the learned potential OrbMol-v2 found likeliest. Saddles have transition-state theory's rates, and bonds that break without one a ceiling, from rejoining at every collision. The rates are for 10 Pa of the vapour in 100 Pa of N2, and are forward ones alone, so less is lost where the products rejoin. Surfaces, chains and routes of several steps aren't counted, and can be far faster. Against 5 measured rates of silanes' and aluminium alkyls' eliminations at high pressure, the rates were off by a mean factor of 18.1 in ωB97M-V, 19.8 in PBE0-D3(BJ) and 86.0 in r²SCAN-D4. As free-energy barriers, in ωB97M-V, 8 differences between them of over 0.2 eV (0.68 on average) were 29% off, and 100% had the right sign. So ωB97M-V missed our pass mark (tenfold, with differences under 50% off and 85% right in sign). No transition metal's rate was checked, nor the slowing at low pressure. These rates aren't in the simulation.", "Ru(acac)3": {"fastest_at_400_°C": "Ru(acac)3 → Ru(CH3C(O)CHCO)(acac)2 + CH3", "log10 of a ceiling on the calculated channels' forward rate per second at 200, 300 and 400 °C": {"ωB97M-V": [-11.2, -6.0, -2.2], "PBE0-D3(BJ)": [-10.8, -5.5, -1.7], "r²SCAN-D4": [-7.6, -3.1, 0.1], "ωB97M(2)": [-9.3, -4.5, -1.1]}}, "Al(CH3)3": {"fastest_at_400_°C": "Al(CH3)3 → Al(CH3)2 + CH3", "log10 of a ceiling on the calculated channels' forward rate per second at 200, 300 and 400 °C": {"ωB97M-V": [-21.6, -14.8, -9.9], "PBE0-D3(BJ)": [-18.9, -12.6, -8.1], "r²SCAN-D4": [-17.6, -11.4, -7.1], "ωB97M(2)": [-21.1, -14.3, -9.6], "CCSD(T)": [-20.3, -13.7, -9.0]}}}}, "simulated_growth": {"about": "Simulated every 25 °C. Growth is the metal's atoms a nm² in the last cycle, and counts from 0.15. It's unlimited, as in chemical vapour deposition, if it's over 30 or if a dose of the precursor by itself still deposits over a quarter as much after 200 to 1,900 s of it, on the shared steps, which lack any traps or routes that this cycle's add. That deposit may then still be changing, by tenfold or more. What one reactant deposits otherwise is named at about that share, and etching is a net loss of the metal. Such rates assume an endless supply of gas. Self-limited growth needn't be saturated, since the cycle may clear the residues that stop a reactant by itself. A window is where growth is self-limited, the metal's share of the deposit is within 9 at.% of the film's, the precursor doesn't go on depositing with its residues, and no foreign solid is named. One is named only if it's favoured at the end of every dose (in unlimited growth, of the precursor's), among the elements and the incomplete set of compounds, nearly all binary, that were calculated. The face also has to hold over one atom a nm² of each of its foreign elements, even if only in whole ligands, so a solid may be favoured within a window too. Of several, the one that gains most for each of its atoms is named, though another may be more stable. All four functionals put every checked deposition from a halide, a carbonyl or RuO4 too far uphill, by about half of its enthalpy's mean size, so a lack of growth, or etching, may be false even where they agree.", "doubt": "The precursor's carbon has no sink in the model's main runs, so any that stays shuts the face, and limits the growth by assumption. A lack of deposition by the precursor alone, or a window's upper end, is therefore no sign that it's stable. In the other limit, if its carbon can also become graphite with no barrier, which may be too easy, the precursor alone first goes on depositing at 175 °C in rev-vdW-DF2. Only bare C atoms and chains become graphite, so any other fragments can jam the face, and delay that by over 100 K.", "rev-vdW-DF2": {"outcomes": {"50 to 275 °C": "no growth of Ru, with solid C favoured", "300 to 325 °C": "no growth of Ru, with solid C favoured; the co-reactant by itself, from the clean face, goes on depositing its own metal", "350 to 650 °C": "the cycles deposit an excess of the co-reactant's metal, with solid C favoured; the co-reactant by itself, from the clean face, goes on depositing its own metal"}, "°C": [100, 150, 200, 250, 300, 350, 400], "Ru in a cycle": [0, 0, 0, 0, 0, 0, 0], "Al in a cycle": [0, 0, 0, 0.021, 0.28, 2.5, 16], "Ru from the precursor alone, with no sink for its carbon": [0, 0, 0, 0, 0, 0, 0], "Ru from the precursor alone, if its residues can form solids, and its carbon graphite, with no barrier": [0, 0.025, 0.96, 15, 150, 1100, 6000], "atoms from Al(CH3)3 alone, in one dose after a long exposure of the clean face": [0, 0, 0, 0.017, 0.25, 2.4, 16], "C left in broken ligands by its first dose": [9.2, 10, 16, 13, 11, 9.0, 7.7], "at_325_°C_where_the_cycles_give_no_growth": {"left_on_each_nm2": {"Al*": 16, "Al(CH3)*": 8.7, "C2*": 3.8, "CHC*": 2.0}}}, "r²SCAN+rVV10": {"outcomes": {"50 to 300 °C": "no growth of Ru, with solid C favoured", "325 to 350 °C": "no growth of Ru, with solid C favoured; the co-reactant by itself, from the clean face, goes on depositing its own metal", "375 to 650 °C": "the cycles deposit an excess of the co-reactant's metal, with solid C favoured; the co-reactant by itself, from the clean face, goes on depositing its own metal"}, "°C": [100, 150, 200, 250, 300, 350, 400], "Ru in a cycle": [0, 0, 0, 0, 0, 0, 0], "Al in a cycle": [0, 0, 0, 0.0054, 0.085, 0.7, 5.6], "Ru from the precursor alone, with no sink for its carbon": [0, 0.0057, 0, 0, 0, 0, 0], "Ru from the precursor alone, if its residues can form solids, and its carbon graphite, with no barrier": [0, 0.0072, 0.12, 2.3, 28, 240, 1400], "atoms from Al(CH3)3 alone, in one dose after a long exposure of the clean face": [0, 0, 0, 0, 0.071, 0.71, 5.5], "C left in broken ligands by its first dose": [9.2, 9.1, 10, 15, 12, 12, 11], "at_350_°C_where_the_cycles_give_no_growth": {"left_on_each_nm2": {"Al*": 16, "Al(CH3)*": 8.8, "C2*": 3.8, "CHC*": 1.9}}}, "optB88-vdW": {"outcomes": {"50 to 275 °C": "no growth of Ru, with solid C favoured", "300 to 325 °C": "no growth of Ru, with solid C favoured; the co-reactant by itself, from the clean face, goes on depositing its own metal", "350 to 650 °C": "the cycles deposit an excess of the co-reactant's metal, with solid C favoured; the co-reactant by itself, from the clean face, goes on depositing its own metal"}, "°C": [100, 150, 200, 250, 300, 350, 400], "Ru in a cycle": [0, 0, 0, 0, 0, 0, 0], "Al in a cycle": [0, 0, 0, 0.027, 0.32, 2.3, 13], "Ru from the precursor alone, with no sink for its carbon": [0, 0.013, 0, 0, 0, 0, 0], "Ru from the precursor alone, if its residues can form solids, and its carbon graphite, with no barrier": [0, 0.043, 1.3, 14, 160, 1000, 5100], "atoms from Al(CH3)3 alone, in one dose after a long exposure of the clean face": [0, 0, 0, 0.023, 0.29, 2.3, 13], "C left in broken ligands by its first dose": [9.1, 9.3, 13, 11, 9.2, 8.0, 7.0], "at_325_°C_where_the_cycles_give_no_growth": {"left_on_each_nm2": {"Al*": 16, "Al(CH3)*": 8.6, "C2*": 4.5, "CHC*": 1.4}}}, "RPBE": {"outcomes": {"50 to 350 °C": "no growth of Ru, with solid C favoured", "375 to 425 °C": "no growth of Ru, with solid C favoured; the co-reactant by itself, from the clean face, goes on depositing its own metal", "450 to 650 °C": "the cycles deposit an excess of the co-reactant's metal, with solid C favoured; the co-reactant by itself, from the clean face, goes on depositing its own metal"}, "°C": [100, 150, 200, 250, 300, 350, 400], "Ru in a cycle": [0, 0, 0, 0, 0, 0, 0], "Al in a cycle": [0, 0, 0, 0, 0.012, 0.088, 0.45], "Ru from the precursor alone, with no sink for its carbon": [0, 0, 0, 0, 0, 0, 0], "Ru from the precursor alone, if its residues can form solids, and its carbon graphite, with no barrier": [0, 0, 0, 0, 0, 0, 0], "atoms from Al(CH3)3 alone, in one dose after a long exposure of the clean face": [0, 0, 0, 0, 0.01, 0.077, 0.43], "C left in broken ligands by its first dose": [0, 0, 0, 0, 0, 0, 0], "at_400_°C_where_the_cycles_give_no_growth": {"left_on_each_nm2": {"Al*": 16, "Al(CH3)*": 6.9, "C2*": 2.9, "C*": 1.4}}}, "rev-vdW-DF2, if every adsorbate crowds every other": {"50 to 325 °C": "no growth of Ru, with solid C favoured", "350 to 650 °C": "no growth of Ru, with solid RuAl favoured"}}, "one_simulated_cycle": {"about": "Cycle 3 of rev-vdW-DF2's simulation at 400 °C, on each nm². Only the largest amounts are given.", "doses": [{"dose": "Ru(acac)3", "gases_given_off_less_taken_up": {"H2(g)": 0.29, "C2H2(g)": 0.081}, "left_after_its_purge": {"Al*": 16, "Al(CH3)*": 7.8, "C2*": 6.1, "CHC*": 0.2, "CH*": 0.15, "C*": 0.057}}, {"dose": "Al(CH3)3", "gases_given_off_less_taken_up": {"H2(g)": 48, "C2H2(g)": 24, "Al(CH3)3(g)": -16, "CH4(g)": 0.028}, "left_after_its_purge": {"Al*": 16, "Al(CH3)*": 8.0, "C2*": 5.9, "CHC*": 0.34, "CH*": 0.25, "C*": 0.057}}]}, "simulated_window_up_to_400_°C": {"rev-vdW-DF2": "none", "r²SCAN+rVV10": "none", "optB88-vdW": "none", "RPBE": "none", "agreement": "No functional has one.", "rev-vdW-DF2, if every adsorbate crowds every other": "none"}}